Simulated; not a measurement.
{"formula": "CoSnO3", "space_group": "R3c", "property": "piezoelectric response", "method": {"name": "r²SCAN+U (U = 2.3 eV on Co), from the Berry phases and stresses of strained cells, the Born charges and the vibrations at Γ, at 0 K, with those charges from Berry phases, and with the electronic permittivity in PBEsol+U (U = 3.32 eV on Co), in its magnetic order", "program": "dft", "known_error": "In our tests of r²SCAN on three crystals like wurtzite, d₃₃ was 2 to 20% from the measured one, and a soft crystal's coefficients, or those whose electrons' and atoms' parts largely cancel, can be much further off; none of those tests was on a magnet."}, "notes": ["The coefficients are the independent ones of one domain, in Voigt's notation, with x along a and y in the plane of a and b. e is for a held strain, and d for a free crystal. Both change sign in the inverted crystal.", "The values leave out spin–orbit coupling.", "The remaining notes are on the crystal's structure and ground state.", "In our tests on oxides, the gap in r²SCAN with a U missed measured ones by 0.5 eV on average, and was about as often too wide as too narrow.", "r²SCAN+U can choose the wrong magnetic order, or give one to a crystal that really has none."], "caution": "Some of these results are doubtful; see the notes after them.", "structure": {"cell": {"a": 5.285, "c": 13.996}, "sites": [["Co", "6a", 0, 0, 0], ["Sn", "6a", 0, 0, 0.2128], ["O", "18b", 0.0382, 0.3601, 0.2796]], "relaxed_in": "r²SCAN+U (U = 2.3 eV on Co)", "starting_structure": "a calculated one from the Alexandria database"}, "values": {"largest_longitudinal_e_C_per_m2": 0.45, "largest_longitudinal_d_pC_per_N": 1.4, "largest_shear_d_pC_per_N": 1.5, "size_of_hydrostatic_d_pC_per_N": 2.0, "largest_longitudinal_g_mV_m_per_N": 10.3, "largest_thickness_coupling_k2_percent": 0.5, "largest_shear_thickness_coupling_k2_percent": 0.1, "largest_clamped_film_e31f_C_per_m2": 0.28, "largest_harvesting_figure_GPa": 0.67, "e_C_per_m2": {"e15": 0.11, "e22": 0.07, "e31": -0.31, "e33": -0.45}, "d_pC_per_N": {"d15": 1.2, "d22": 0.4, "d31": -0.3, "d33": -1.4}, "elastic_constants_GPa": {"C11": 326, "C12": 155, "C13": 130, "C33": 269, "C44": 86.1, "C14": 0.4}}, "ground_state": {"method": "r²SCAN+U", "program": "dft", "energy_above_hull_meV_per_atom": 11, "magnetic_order": "antiferromagnetic"}, "notes_on_the_results": {"notes": ["Perturbation theory here doesn't take r²SCAN with spin, so the electronic permittivity, on which k² and g rest in part, is PBEsol+U's. HSE06 gave no electronic permittivity. The response to a field didn't converge with the k-points of our usual mesh, and no finer one was run. So PBEsol stood in for HSE06, with a U of 3.32 eV on Co. In our tests PBEsol+U's value was 8 to 34% above HSE06's in seven magnets, and 81% in one with a narrow gap, so it doesn't compare well with another crystal's in HSE06.", "The longitudinal e is largest in size along c, at −0.45 C/m². Of that, −0.02 comes from the electrons with the atoms held, and −0.43 from the atoms' shifts, to which the vibration at 259 cm⁻¹ (82% O and 17% Sn, by kinetic energy) gives −0.80.", "A plate's most nearly longitudinal thickness vibration has a coupling k² of up to 0.5%, with the plate's normal along c. Along it, the static permittivity with the cell held is 15.6, and the stiffness against stretching is 269 GPa. A shear thickness vibration's k² is up to 0.1%, with the normal along (x, y, z) = (0.00, −1.00, 0.07). Its motion is along (x, y, z) = (0.00, 0.06, 1.00), with an e of 0.11 C/m² in size and a stiffness at zero field of 86.0 GPa. The static permittivity along that normal is 11.6.", "In a film that its substrate holds in the plane, the transverse coefficient e₃₁,f, which is the charge on its faces for a stretch in the plane, is up to 0.28 C/m² in size, with the film's normal along (x, y, z) = (0.00, −0.73, 0.69). With that normal, e₃₁,f is −0.28 C/m² for a stretch along (x, y, z) = (0.00, 0.69, 0.73), against −0.07 for one across that. Of the −0.28, −0.09 comes from the electrons with the atoms held, and −0.19 from the atoms' shifts, to which the vibration at 259 cm⁻¹ (82% O and 17% Sn, by kinetic energy) gives −0.25. The harvesting figure e₃₁,f²/ε is up to 0.67 GPa, with the normal along (x, y, z) = (0.77, 0.00, 0.63), where the film's relative permittivity is 13.2.", "In size, the largest longitudinal d is 1.4 pC/N, along c. The largest voltage coefficient g of a plate with electrodes on its faces, which is d over the free crystal's permittivity, both along its normal, is 10.3 mV m/N, along c. The largest shear coefficient of any cut is 1.5 pC/N in size, with the field along a, and the shear in a plane that contains the field. The hydrostatic coefficient, which is the polarisation that an equal pressure on all sides gives, is 2.0 pC/N in size. For a field along the polar axis, in whichever sense gives the larger result, the least of the three principal strain coefficients is 0.3 pC/N. That is no further from zero than its error of 0.8 pC/N, so its sign isn't settled.", "For comparison, the crystal was relaxed again and calculated wholly in PBEsol, with a U of 3.32 eV on Co. Its volume there is 0.5% smaller. Its gap on the k-mesh is then 0.89 eV. That gives a largest longitudinal e of 0.53 C/m² and d of 2.1 pC/N. That relaxation, and any run in PBEsol with phonons or Berry phases, count in this record's times, but not in its values."]}, "run_times": {"this_property": ["r²SCAN+U finite-difference Γ-point phonons with their ground state (10 atoms, 5×5×5 k-mesh, spin-polarised): 2.7 min on 16 vCPUs (AMD EPYC).", "r²SCAN+U single point with Berry-phase polarisation, 2 runs (10 atoms, spin-polarised): 16 s (6×6×6 k-mesh) and 27 s (7×7×7 k-mesh) on 4 vCPUs (AMD EPYC).", "r²SCAN+U single point with Berry-phase polarisation, 14 runs (10 atoms, spin-polarised): from 15 s (6×6×6 k-mesh) to 38 s (7×7×7 k-mesh) on 16 vCPUs (AMD EPYC), summing to 5.6 min.", "HSE06 single point (10 atoms, 50 k-points, spin-polarised): 60 s on 16 vCPUs (AMD EPYC).", "HSE06 DFPT permittivity and Born charges with their ground state (10 atoms, 50 k-points, spin-polarised): 17 min on 16 vCPUs (AMD EPYC).", "PBEsol+U single point, 9 runs (10 atoms, spin-polarised): from 5 s (4×4×4 k-mesh, light settings) to 31 s (8×8×8 k-mesh) on 4 vCPUs (AMD EPYC), summing to 2.1 min.", "PBEsol+U search for the lowest filling of the orbitals, 3 runs (10 atoms, 3×3×3 k-mesh, spin-polarised, light settings): 4 to 17 s each on 4 vCPUs (AMD EPYC), summing to 26 s.", "PBEsol+U single point with band energies, 2 runs (10 atoms, 7×7×7 k-mesh, spin-polarised): 10 s (bands at 91 k-points) and 17 s (bands at 175 k-points) on 16 vCPUs (AMD EPYC).", "PBEsol+U single point with band energies, 3 runs (10 atoms, 7×7×7 k-mesh, spin-polarised): from 13 s to 21 s (both of those: bands at 10 k-points) on 4 vCPUs (AMD EPYC), summing to 48 s.", "PBEsol+U DFPT permittivity and Born charges with their ground state (10 atoms, 6×6×6 k-mesh, further k-points of its own for the field's response, spin-polarised): 61 s on 16 vCPUs (AMD EPYC).", "PBEsol+U relaxation (10 atoms, 108 k-points, spin-polarised, 6 steps): 27 s on 4 vCPUs (AMD EPYC).", "PBEsol+U relaxation (10 atoms, 196 k-points, spin-polarised, 2 steps): 9 s on 16 vCPUs (AMD EPYC).", "PBEsol+U DFPT Γ-point phonons, permittivity and Born charges with their ground state (10 atoms, 6×6×6 k-mesh, further k-points of its own for the field's response, spin-polarised): 2.9 min on 16 vCPUs (Intel Xeon).", "PBEsol+U single point with Berry-phase polarisation, 5 runs (10 atoms, 9×9×9 k-mesh, spin-polarised): 12 to 39 s each on 16 vCPUs (AMD EPYC), summing to 2.5 min.", "Together these used 9.3 vCPU-hours."]}}